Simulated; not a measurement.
{"formula": "Mn5Co", "space_group": "C2/m", "property": "plasma frequency and Fermi velocity", "method": {"name": "r²SCAN", "program": "The DFT code and BoltzTraP2 26.3.1", "known_error": "In our tests on 28 metals, its plasma frequencies missed the measured ones by 13% in the median and were mostly too high, most of all in the magnets Fe and FeSn, at 1.7 and 2.6 times the measured."}, "notes": ["BoltzTraP2 interpolated the bands from 893 irreducible k-points. The sums over the Fermi surface are at 300 K, without spin–orbit coupling. The plasma frequency is Drude's, unscreened. All electrons are taken to have one mean free path λ, which isn't calculated. Correlations that make electrons heavier are left out.", "These are the figures of the magnetic order that is given, and can change much with that order.", "The remaining notes are on the crystal's structure and ground state.", "r²SCAN puts the magnetic metals Cr, Fe and Co too low in energy beside many of their compounds, so one that has been made can seem unstable, most of all where that element is among its competing phases.", "r²SCAN can give a metal moments that are too large, or that the real one lacks, and can choose the wrong order.", "r²SCAN's large moments on Mn made several metals' volumes over 5% too large in our tests."], "caution": "The crystal's structure or ground state is in some doubt; see the notes after the results.", "values": {"plasma_frequency_eV": 3.37, "rms_fermi_velocity_1e5_m_per_s": 3.47, "resistivity_times_mean_free_path_1e-16_ohm_m2": 16.2, "lowest_plasma_frequency_eV": 1.8, "highest_plasma_frequency_eV": 3.96, "resistivity_times_mean_free_path_along_best_axis_1e-16_ohm_m2": 11.9, "resistivity_times_mean_free_path_along_worst_axis_1e-16_ohm_m2": 42.2}, "structure": {"cell": {"a": 9.415, "b": 3.092, "c": 5.926, "beta": 108.18}, "sites": [["Mn", "2a", 0, 0, 0], ["Mn", "4i", 0.3364, 0, 0.1769], ["Mn", "4i", 0.3374, 0, 0.66], ["Co", "2c", 0, 0, 0.5]], "relaxed_in": "r²SCAN", "starting_structure": "a calculated one from the Alexandria database"}, "ground_state": {"method": "r²SCAN", "program": "dft", "energy_above_hull_meV_per_atom": 24, "magnetic_order": "antiferromagnetic"}, "notes_on_the_results": {"notes": ["The plasma frequency is 3.96 eV along c, 3.89 along b and 1.80 normal to the bc plane, with a root mean square of 3.37. On their own k-mesh, these sums have 0.49 states per eV and atom at the Fermi level.", "The resistivity times λ is 11.9 × 10⁻¹⁶ Ω m² along b, 12.9 along c and 42.2 normal to the bc plane, with a harmonic mean of 16.2.", "The remaining notes are on the crystal's structure and ground state.", "The crystal's relaxation moved far from the starting structure.", "The crystal's relaxation began in space group Cm with 6 atoms in the primitive cell, and ended within 0.03 Å of the higher symmetry of space group C2/m."]}, "run_times": {"this_property": ["r²SCAN single point with band energies, 7 runs (12 atoms, 540 k-points, spin-polarised): from 42 s (bands at 297 k-points) to 71 s (bands at 320 k-points) on 16 vCPUs (AMD EPYC), summing to 6.5 min.", "BoltzTraP2, band interpolation and Boltzmann transport, 3 runs (12 atoms, 18 bands): from 7 s (126 irreducible k-points) to 8 s (893 irreducible k-points) on 4 vCPUs (AMD EPYC), summing to 22 s.", "Together these used 1.8 vCPU-hours."]}}